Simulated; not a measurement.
{"formula": "Ta4W5Mo4", "space_group": "C2/m", "property": "Bader charges", "method": {"name": "r²SCAN, with Bader's analysis of the density", "program": "our DFT code", "known_error": "In our tests on over 100 crystals, our DFT code's and VASP's mean charges of an element differed by 0.01 e in the median, and by about 0.3 e at most, in perchlorates, where our DFT code's match a calculation with all the electrons."}, "notes": ["Sites are numbered by element in the order of the structure's list, and are given only where an element's atoms differ by 0.05 e or more.", "A Bader charge is not an oxidation state: in a salt it's usually smaller, and in an alloy it also counts how the atoms share the space.", "Our own script averages the atoms' charges, and gives any maximum of the density on a bond between two like atoms of a non-metal or metalloid to those atoms.", "Electrons between the atoms, as in an electride, count as an atom's unless the density has a maximum there.", "The values leave out spin–orbit coupling."], "values": {"mean_charges_e": {"Ta": 0.48, "W": -0.27, "Mo": -0.15}, "charges_of_unlike_sites_e": {"W1": -0.07, "W2": -0.24, "W3": -0.4, "Mo1": -0.22, "Mo2": -0.07}, "mean_basin_volumes_Å3": {"Ta": 15.4, "W": 17.3, "Mo": 16.1}}, "structure": {"cell": {"a": 13.188, "b": 4.527, "c": 8.319, "beta": 121.11}, "sites": [["Ta", "4i", 0.0764, 0, 0.6982], ["Ta", "4i", 0.3811, 0, 0.4615], ["W", "2a", 0, 0, 0], ["W", "4i", 0.3098, 0, 0.7707], ["W", "4i", 0.4604, 0, 0.1482], ["Mo", "4i", 0.1537, 0, 0.3821], ["Mo", "4i", 0.2307, 0, 0.076]], "relaxed_in": "r²SCAN", "starting_structure": "a calculated one from the Alexandria database"}, "ground_state": {"method": "r²SCAN", "program": "our DFT code", "energy_above_hull_meV_per_atom": 50, "magnetic_order": "none"}, "run_times": {"this_property": ["Our DFT code, r²SCAN single point with Bader charges (13 atoms, 450 k-points): 37 s on 16 vCPUs (AMD EPYC)."]}}